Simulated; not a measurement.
{"formula": "Ba5Bi2O2", "space_group": "C2/m", "property": "Seebeck coefficient against doping and temperature", "of": {"carriers": "electrons"}, "method": {"name": "Boltzmann equation at a constant relaxation time, on r²SCAN's bands with spin–orbit coupling and without rVV10", "program": "The DFT code and BoltzTraP2 26.3.1", "known_error": "In our tests on 18 doped crystals with gaps under 1 eV in r²SCAN, it missed 76 measured coefficients by 24 μV/K in the median, and nine in ten by under 100."}, "notes": ["BoltzTraP2 interpolated the bands from 262 k-points that symmetry leaves distinct, and misses further points near the edges by about 1 meV.", "Each mass is that of one parabolic band with as many electrons and the same conductivity or Seebeck coefficient. Those are of the electrons alone, and count the undoped crystal's own among them.", "The values without an axis are for grains of all orientations side by side. In so low a symmetry the axes are the conductivity's principal ones, which are found anew at each doping and temperature.", "While one sign of carrier conducts, the coefficient depends on how the relaxation time changes with energy, and not on its length. The second set of values has scattering in proportion to the density of states, which in doped crystals missed measurements by more, nearly always falling short, and sometimes had the wrong sign.", "The highest power factor is sought among the dopings of 10¹⁷ to 10²¹ per cm³ that give the coefficient the carriers' own sign, and leave the Fermi level within 0.5 eV of the gap.", "Doping only moves the Fermi level in the static crystal's bands, which is crude at 10²¹ per cm³. Phonon drag and polarons are left out, and whether the crystal can be so doped or so heated isn't calculated.", "The remaining notes are on the crystal's structure and ground state.", "Without spin–orbit coupling, the gap in r²SCAN+rVV10 of a compound of Pb, Bi or Po can be far wider than the real one, as it is in PbTe and Bi₂Te₃.", "With spin–orbit coupling a gap in r²SCAN+rVV10 is usually too narrow, so it needn't be nearer the real one than the gap without."], "caution": "Some of these results are doubtful; see the notes after them.", "structure": {"cell": {"a": 14.108, "b": 5.568, "c": 8.103, "beta": 104.75}, "sites": [["Ba", "2a", 0, 0, 0], ["Ba", "4i", 0.1435, 0, 0.576], ["Ba", "4i", 0.3258, 0, 0.104], ["Bi", "4i", 0.4014, 0, 0.7024], ["O", "4i", 0.1611, 0, 0.8906]], "relaxed_in": "r²SCAN+rVV10", "starting_structure": "a calculated one from the Alexandria database"}, "values": {"net_doping_per_cm3": [1e+18, 1e+19, 1e+20, 1e+21], "seebeck_coefficient_microvolt_per_K": {"300 K": [-535, -338, -154, -54], "600 K": [-632, -435, -244, -101], "900 K": [-453, -490, -302, -134]}, "seebeck_coefficient_with_scattering_by_density_of_states_microvolt_per_K": {"300 K": [-475, -282, -112, -14], "600 K": [-568, -371, -181, -38], "900 K": [-486, -422, -231, -68]}, "seebeck_coefficient_by_axis_microvolt_per_K": {"best conducting": {"300 K": [-530, -334, -150, -48], "600 K": [-620, -422, -231, -94], "900 K": [-536, -480, -290, -128]}, "second": {"300 K": [-536, -339, -154, -47], "600 K": [-633, -436, -244, -84], "900 K": [-325, -479, -294, -112]}, "third": {"300 K": [-565, -370, -192, -85], "600 K": [-694, -497, -305, -145], "900 K": [-480, -554, -364, -178]}}, "conductivity_over_relaxation_time_1e18_per_ohm_m_s": {"300 K": [0.029, 0.29, 2.7, 21], "600 K": [0.025, 0.25, 2.4, 20], "900 K": [0.039, 0.22, 2.1, 18]}, "conductivity_over_relaxation_time_by_axis_1e18_per_ohm_m_s": {"best conducting": {"300 K": [0.053, 0.53, 5.0, 33], "600 K": [0.043, 0.43, 4.1, 31], "900 K": [0.059, 0.36, 3.5, 28]}, "second": {"300 K": [0.027, 0.27, 2.5, 19], "600 K": [0.024, 0.24, 2.3, 17], "900 K": [0.042, 0.21, 2.0, 15]}, "third": {"300 K": [0.0063, 0.063, 0.68, 10], "600 K": [0.008, 0.081, 0.84, 11], "900 K": [0.018, 0.097, 0.98, 11]}}, "undoped_seebeck_coefficient_microvolt_per_K": {"600 K": -232, "900 K": -242}, "undoped_seebeck_coefficient_with_scattering_by_density_of_states_microvolt_per_K": {"600 K": -462, "900 K": -382}, "undoped_seebeck_coefficient_by_axis_microvolt_per_K": {"best conducting": {"600 K": -220, "900 K": -240}, "second": {"600 K": -331, "900 K": -245}, "third": {"600 K": -16, "900 K": -237}}, "undoped_conductivity_over_relaxation_time_1e18_per_ohm_m_s": {"600 K": 0.00077, "900 K": 0.03}, "undoped_conductivity_over_relaxation_time_by_axis_1e18_per_ohm_m_s": {"best conducting": {"600 K": 0.0012, "900 K": 0.041}, "second": {"600 K": 0.00082, "900 K": 0.034}, "third": {"600 K": 0.00031, "900 K": 0.013}}, "undoped_carriers_of_each_sign_per_cm3": {"600 K": 1.9e+16, "900 K": 9.1e+17}, "fermi_level_above_the_conduction_band_bottom_eV": {"300 K": [-0.09, -0.03, 0.04, 0.22], "600 K": [-0.25, -0.13, 0.0, 0.2], "900 K": [-0.4, -0.25, -0.07, 0.17]}, "conductivity_mass_in_electron_masses": {"300 K": [0.97, 0.98, 1.0, 1.4], "600 K": [1.1, 1.1, 1.2, 1.4], "900 K": [1.3, 1.3, 1.3, 1.5]}, "seebeck_mass_in_electron_masses": {"300 K": [1.4, 1.4, 1.4, 1.8], "600 K": [1.5, 1.5, 1.5, 1.8], "900 K": [1.6, 1.6, 1.6, 1.7]}, "highest_power_factor_over_relaxation_time_1e10_W_per_m_K2_s": {"300 K": 6.5, "600 K": 20, "900 K": 33}, "doping_at_that_power_factor_per_cm3": {"300 K": 1e+20, "600 K": 1e+21, "900 K": 8e+20}, "seebeck_coefficient_at_that_power_factor_microvolt_per_K": {"300 K": -149, "600 K": -103, "900 K": -146}, "gap_of_these_bands_eV": 0.95}, "ground_state": {"method": "r²SCAN+rVV10", "program": "dft", "energy_above_hull_meV_per_atom": 89, "magnetic_order": "none"}, "notes_on_the_results": {"notes": ["The undoped crystal's own electrons and holes change the coefficient by 10 μV/K or more up to 10¹⁸ per cm³ at 900 K, and the second set's often at heavier doping and lower temperature too. Those values hang on the gap, and on giving electrons and holes the same relaxation time. r²SCAN usually makes a gap too narrow. HSE06 gives these bands a gap of 1.11 eV.", "The bands have a gap of 0.95 eV, against a gap of 1.24 eV without spin–orbit coupling.", "Within 0.3 eV of their bottom, the conduction bands have minima at the zone-boundary point k = (1, 0, 0) (one valley), at the zone-boundary point k = (1, 0, −0.5) (one valley, 0.17 eV higher), at a point near k = (0.83, 0, 0.33) (2 valleys, 0.23 eV higher) and at Γ (one valley, 0.30 eV higher). Here k is in the reciprocal axes of the conventional cell. Valleys with a barrier of under 15 meV between them count as one.", "The undoped values hang on the gap, and the coefficient above all on the assumption that electrons and holes have the same relaxation time. At 600 K they hold only for a perfect crystal, since a real one's defects can outnumber so few carriers. At 300 K the gap is too wide for the sums to give them.", "The remaining notes are on the crystal's structure and ground state.", "Another structure of this formula, one from Alexandria in space group P4/mmm, lies 47 meV per atom below the crystal."]}, "run_times": {"this_property": ["r²SCAN single point, 2 runs (9 atoms): 7 s (36 k-points) and 22 s (162 k-points) on 4 vCPUs (AMD EPYC).", "r²SCAN single point with band energies (9 atoms, 36 k-points, bands at 79 k-points): 7 s on 16 vCPUs (AMD EPYC).", "r²SCAN single point with band energies, 2 runs (9 atoms, 36 k-points): 13 s (bands at 23 k-points) and 15 s (bands at 44 k-points) on 4 vCPUs (AMD EPYC).", "r²SCAN+SOC single point with band energies, 3 runs (9 atoms, 36 k-points): from 13 s (bands at 50 k-points) to 57 s (bands at 184 k-points) on 16 vCPUs (AMD EPYC), summing to 1.7 min.", "BoltzTraP2, band interpolation and Boltzmann transport (9 atoms, 8 bands, 262 irreducible k-points): 7 s on 4 vCPUs (Intel Xeon).", "BoltzTraP2, band interpolation and search for valleys (9 atoms, 8 bands, 262 irreducible k-points): 3 s on 4 vCPUs (Intel Xeon).", "Together these used 34 vCPU-minutes."]}}